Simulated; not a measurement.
{"formula": "Sc6Rh2Zn", "space_group": "Immm", "property": "Bader charges", "method": {"name": "r²SCAN, with Bader's analysis of the density", "program": "our DFT code", "known_error": "In our tests on over 100 crystals, our DFT code's and VASP's mean charges of an element differed by 0.01 e in the median, and by about 0.3 e at most, in perchlorates, where our DFT code's match a calculation with all the electrons."}, "notes": ["Sites are numbered by element in the order of the structure's list, and are given only where an element's atoms differ by 0.05 e or more.", "A Bader charge is not an oxidation state: in a salt it's usually smaller, and in an alloy it also counts how the atoms share the space.", "Our own script averages the atoms' charges, and gives any maximum of the density on a bond between two like atoms of a non-metal or metalloid to those atoms.", "Electrons between the atoms, as in an electride, count as an atom's unless the density has a maximum there."], "values": {"mean_charges_e": {"Sc": 1.18, "Rh": -2.45, "Zn": -2.2}, "charges_of_unlike_sites_e": {"Sc1": 1.21, "Sc2": 1.03, "Sc3": 1.32, "Rh1": -2.41, "Rh2": -2.5, "Zn1": -1.84, "Zn2": -2.56}, "mean_basin_volumes_Å3": {"Sc": 15.0, "Rh": 30.2, "Zn": 33.3}}, "structure": {"cell": {"a": 8.777, "b": 8.732, "c": 9.583}, "sites": [["Sc", "8l", 0, 0.2016, 0.1711], ["Sc", "8m", 0.3044, 0, 0.2407], ["Sc", "8n", 0.3203, 0.2806, 0], ["Rh", "4e", 0.1667, 0, 0], ["Rh", "4i", 0, 0, 0.3625], ["Zn", "2b", 0, 0.5, 0.5], ["Zn", "2d", 0.5, 0, 0.5]], "relaxed_in": "r²SCAN", "starting_structure": "a calculated one from the Alexandria database"}, "ground_state": {"method": "r²SCAN", "program": "our DFT code", "energy_above_hull_meV_per_atom": 34, "magnetic_order": "none"}, "run_times": {"this_property": ["Our DFT code, r²SCAN single point with Bader charges (18 atoms, 256 k-points): 18 s on 16 vCPUs (AMD EPYC)."]}}